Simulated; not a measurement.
{"formula": "TlTmS2", "space_group": "R-3m", "property": "lattice thermal conductivity", "of": {"temperature_K": 600}, "method": {"name": "the phonons' Boltzmann equation with three-phonon, four-phonon and isotope scattering, and wave-like tunnelling between branches, on forces from r²SCAN+rVV10", "program": "Our DFT code, phono3py 4.13 and FourPhonon 1.3, with our own scripts for the force constants", "known_error": "In our tests near 300 K, some in PBEsol, crystals that were too anharmonic for this method or had imaginary modes came out at 0.3 to 4 times the measured value."}, "notes": ["The crystal is taken as perfectly ordered, and any mixing of its elements on one kind of site, as in a solid solution, would usually lower the conductivity, and greatly if their masses differ widely.", "Wavevectors q are in the reciprocal axes of the conventional cell.", "The vibrations are calculated without spin–orbit coupling, which can shift them with such heavy atoms.", "Our tests of these vibrations against measurement had no crystal with a partly filled 4f shell in the core.", "The remaining notes are on the crystal's structure and ground state.", "Tm is calculated as trivalent, with its 4f electrons held in the core, so their moment and levels are left out. Its PAW file is pslibrary's, regenerated with an added f projector that was set by agreement with VASP.", "Tm's empty 4f level may really lie below the conduction band, and narrow the gap.", "The gap in r²SCAN+rVV10 is typically 20 to 30% too narrow, by our tests.", "With spin–orbit coupling a gap in r²SCAN+rVV10 is usually too narrow, so it needn't be nearer the real one than the gap without.", "The ground state's values with spin–orbit coupling are our DFT code's without it, plus the changes that VASP finds in r²SCAN, since our DFT code can't add it with our PAW files that hold 4f electrons in the core."], "caution": "Some of these results are doubtful; see the notes after them.", "values": {"conductivity_W_per_m_K": null}, "structure": {"cell": {"a": 3.925, "c": 22.396}, "sites": [["Tl", "3a", 0, 0, 0], ["Tm", "3b", 0, 0, 0.5], ["S", "6c", 0, 0, 0.2323]], "relaxed_in": "r²SCAN+rVV10", "starting_structure": "a calculated one from the Materials Project"}, "ground_state": {"method": "r²SCAN+rVV10", "program": "our DFT code", "energy_above_hull_meV_per_atom": 0, "magnetic_order_without_4f_moments": "none"}, "notes_on_the_results": {"notes": ["The conductivity isn't settled, since at 600 K the calculated widths of its phonons are on average 10.6% of their frequencies, and we trust this perturbation theory only up to 8%. Without four-phonon scattering, whose calculated rates are unsure once they are so high, the mean width would be 4.7%. The fitted force constants give no imaginary phonon.", "The solution itself came to 0.92 W/(m K), as a mean over directions. That and the figures below may be far off, and count as no values. In our tests, crystals that were too anharmonic mostly came out at 0.4 to 0.9 times their measured conductivities, but CuI at 4 times. The force constants were fitted to the forces in 108 randomly displaced supercells, with Born charges found by perturbation theory in our DFT code with r²SCAN.", "By direction, the solution came to 1.07 W/(m K) in the plane of a and b, and 0.61 along c.", "The heat capacity is 1.64 MJ/(m³ K). In displacements as large as classical thermal motion's, the cubic forces are 28% of the harmonic ones. The strongest bonds set that figure, which says little of a loosely held atom. Over all the modes, most of which carry little heat, the phonons' widths are on average 10.6% of their frequencies, and would be 4.7% without four-phonon scattering. Four-phonon collisions make 31% of the scattering of those that carry the heat.", "Half of the heat is carried by phonons below 75 cm⁻¹, and nine tenths below 134, in a spectrum that reaches 295 and whose widest gap runs from 140 to 182. Half is carried by free paths of over 4.6 nm, in modes that hold 3.3% of the heat capacity. Half is carried by phonons that are faster than 1.8 km/s, and half by those that live longer than 2.5 ps. These medians follow whichever modes still carry the heat, so more scattering can raise them.", "By frequency, in steps of 25 cm⁻¹ from zero, the shares of the heat are 23, 12, 15, 21, 16, 3, 0, 1 and 4%, with 4% above 225. By branch, counted from the lowest at each wavevector, the first 6 carry 12, 11, 14, 10, 20 and 25%, and the other 6 together 9%.", "These are the 8 modes with the largest shares of the heat on this mesh of 3,969 wavevectors, each with its number of equivalent wavevectors, its frequency, speed and lifetime, and their joint share: branch 3 at q = (0, 0, 1/3), ×2, 18 cm⁻¹, 3.6 km/s, 45 ps, 3.2%; branch 3 at q = (1/21, 0, 0), ×6, 17 cm⁻¹, 3.6 km/s, 14 ps, 2.5%; branch 2 at q = (1/21, 0, 0), ×6, 10 cm⁻¹, 2.2 km/s, 32 ps, 2.2%; branch 1 at q = (0, 1/21, 1/3), ×6, 14 cm⁻¹, 2.0 km/s, 41 ps, 2.2%; branch 2 at q = (1/21, 0, 1/3), ×6, 14 cm⁻¹, 2.1 km/s, 32 ps, 1.8%; branch 3 at q = (0, 1/21, 1/3), ×6, 23 cm⁻¹, 3.2 km/s, 11 ps, 1.5%; branch 3 at q = (1/21, 0, 1/3), ×6, 25 cm⁻¹, 3.4 km/s, 6.9 ps, 1.0%; branch 1 at q = (1/21, 0, 1/3), ×6, 12 cm⁻¹, 1.6 km/s, 26 ps, 0.9%. The modes nearest Γ also stand for the longer waves that the mesh misses, so their shares, and those of the lowest frequencies, depend on the mesh. The four-phonon rates are sampled at random, so the lifetime and share of a mode that is scattered mostly that way can be far off.", "It would be 55% higher without four-phonon scattering, the same with one isotope of each element, and the same by relaxation times. Tunnelling between modes gives 15% of it, or 0.13 W/(m K), which is left out of the shares of the heat above. Our own correction for the longest sound waves, which phono3py's mesh samples poorly, gives 6% of the conductivity. In grains of 100 nm, whose walls scatter every phonon, it is 0.82 W/(m K), or 89% as much. Of the heat in those grains, tunnelling aside, half is carried below 86 cm⁻¹ and nine tenths below 196, and the lowest three branches carry 30%. With the bulk crystal's tunnelling, the conductivity within such a grain is 0.99 W/(m K) along a, 0.99 along b and 0.50 along c. Tunnelling isn't calculated again for the mean values without four-phonon scattering, with one isotope of each element and in grains, but is held at 0.13 W/(m K).", "By the fitted force constants, the lowest optical mode at Γ is 44 cm⁻¹, moving the atoms mostly perpendicular to c, with 53% of its kinetic energy on Tl and 38% on Tm; and the lowest mode of the waves that double the cell, at q = (0, 0, 3/2), is 32 cm⁻¹, moving the atoms mostly perpendicular to c, with 100% of its kinetic energy on Tl. Under 40 cm⁻¹ the fit can be off by tens of cm⁻¹, and can hide a weak instability.", "At 600 K its phonons are strongly damped. Heat then also shifts their frequencies, which is left out, and can change the value by a third or more. The 4f levels of Tm, which scatter phonons and hold heat in a real crystal, are left out.", "A separate calculation of its harmonic spectrum, by frozen waves, found no imaginary mode at its own wavevectors.", "The remaining notes are on the crystal's structure and ground state.", "The ground state's band edges weren't searched for again with spin–orbit coupling, so its gap with that may be too wide."]}, "run_times": {"this_property": ["Drawing of randomly displaced supercells: 1 s on 4 vCPUs (AMD EPYC).", "Our DFT code, r²SCAN+rVV10 single point, 64 runs: from 8 s (28 atoms, 12 k-points) to 22 s (32 atoms, 24 k-points) on 16 vCPUs (AMD EPYC), summing to 13 min.", "Our DFT code, r²SCAN+rVV10 single point, 48 runs: from 12 s (16 atoms, 18 k-points) to 26 s (24 atoms, 12 k-points) on 4 vCPUs (AMD EPYC), summing to 16 min.", "Our DFT code, r²SCAN DFPT permittivity and Born charges with their ground state (4 atoms, 196 k-points, 256-point k-mesh for the field's response in a reduced basis, 2,160-point k-mesh for the sum of the electric susceptibility): 3.2 min on 4 vCPUs (AMD EPYC).", "phono3py and FourPhonon, phonon Boltzmann transport with three-phonon scattering and randomly sampled four-phonon processes, after a fit of force constants to given forces (4 atoms, 3,969 three-phonon q-points): 4.6 min on 16 vCPUs (Intel Xeon).", "Together these used 6.1 vCPU-hours."]}}